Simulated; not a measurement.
{"formula": "VPt3", "space_group": "I4/mmm", "property": "relaxed structure and ground state", "method": {"name": "LDA", "program": "dft", "in_general": "The crystal is relaxed with density functional theory in a plane-wave PAW code, using LDA, the local density approximation, with spin. DFT starts from a learned potential's guess (PET-MAD or PET-OMat) where that lies near the starting structure, and from the starting structure too where the guess goes far. A few collinear magnetic orders are tried wherever a moment survives, and the relaxation keeps the starting symmetry unless such an order lowers it. All this is at 0 K, for perfectly ordered crystals, without zero-point energy, spin–orbit coupling, a Hubbard U or long-range dispersion forces.", "caveats": ["Its PAW files were made for PBE, and in tests two programs' LDA formation energies typically differed by 0.01 eV per atom, and by 0.02 in oxides."]}, "values": {"volume_Å3_per_atom": 14.11, "density_g_per_cm3": 18.72, "formation_energy_eV_per_atom": -0.475, "band_gap_eV": 0.0, "magnetic_order": "none"}, "structure": {"cell": {"a": 3.818, "c": 7.743}, "sites": [["V", "2a", 0, 0, 0], ["Pt", "2b", 0, 0, 0.5], ["Pt", "4d", 0, 0.5, 0.25]], "relaxed_in": "LDA", "starting_structure": "a measured one from the Crystallography Open Database", "before_relaxation": {"space_group": "I4/mmm", "cell": {"a": 3.861, "c": 7.824}, "sites": [["V", "2a", 0, 0, 0], ["Pt", "2b", 0, 0, 0.5], ["Pt", "4d", 0, 0.5, 0.25]]}}, "measured": ["Measured at an unlisted temperature: a = 3.861 Å and c = 7.824 Å (Dwight et al., Acta Crystallographica 14, 75, 1961; COD 2311011). The relaxed volume is 3.2% smaller."], "notes_on_the_results": {"notes": ["Relaxed VPt₃: space group I4/mmm, 4 atoms in the primitive cell, 14.11 Å³ per atom, 18.72 g/cm³", "Neighbours: V has 12 Pt (4 at 2.70 and 8 at 2.72 Å) [cuboctahedron]. Pt1 has 4 V at 2.70 Å and 8 Pt at 2.72 Å [cuboctahedron]. Pt2 has 8 Pt (4 at 2.70 and 4 at 2.72 Å) and 4 V at 2.72 Å [cuboctahedron]. The shortest V–V distance is 3.82 Å.", "Formation energy: −0.475 eV per atom, from bcc V (space group Im-3m) and fcc Pt (space group Fm-3m).", "Magnetism: no moments. Weak ones appear on a coarse mesh of k-points, but not on the finest.", "Band gap (LDA): none, so it is a metal. The density of states at the Fermi level, averaged over about 0.1 eV, is 1.02 per eV per atom."]}, "run_times": {"this_calculation": ["The learned potential PET-OMat, first guess at the structure, which DFT may not use (4 atoms): 9 s on 4 vCPUs (Intel Xeon).", "LDA single point, 16 runs: from 3 s (4 atoms, 147 k-points, spin-polarised) to 92 s (8 atoms, 1,728 k-points, spin-polarised) on 4 vCPUs, summing to 5.1 min.", "LDA relaxation (4 atoms, 800 k-points, spin-polarised, 5 steps): 17 s on 4 vCPUs (Intel Xeon).", "LDA relaxation, 3 runs (spin-polarised): from 11 s (4 atoms, 3,456 k-points, 5 steps) to 19 s (8 atoms, 1,728 k-points, 4 steps) on 16 vCPUs, summing to 47 s.", "LDA single point with band energies (4 atoms, 800 k-points, bands at 301 k-points): 16 s on 4 vCPUs (Intel Xeon).", "Together these used 36 vCPU-minutes."]}}